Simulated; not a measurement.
{"formula": "NiRuTe4", "space_group": "P2_1/c", "property": "relaxed structure and formation energy", "method": {"name": "r²SCAN", "program": "dft", "known_error": "On magnetic metals in our tests, it missed measured formation enthalpies by 0.08 eV per atom and volumes by 2% on average. Its competing phases and elements may have used any of our builds. Put on one zero, their energies agreed within 0.13 meV per atom in nine of ten, but about one magnetic run in fifty ended in another state."}, "notes": ["A learned potential took the relaxation's first steps, and DFT finished it. No distortion of lower symmetry was looked for, except any that an order of spins or orbitals brings, so the crystal may be unstable against one.", "The values with spin–orbit coupling rest on a further run, with no atom moved and the spins started along c. All the others leave it out.", "The hull is built from a list of measured and predicted phases of these elements, in the same method. Most of those were relaxed by a learned potential and then loosely by DFT, which in a few left the potential's cell as it was.", "In our tests the cohesive energies of 22 transition metals missed by 0.4 eV per atom on average, and a compound carries its elements' errors in proportion.", "The states at the Fermi level are averaged over about 0.1 eV.", "A label such as Te1 counts that element's sites, in the structure's order.", "Our list of phases has no other structure of this formula, so none was compared.", "r²SCAN can give a metal moments that are too large, or that the real one lacks, and can choose the wrong order."], "structure": {"cell": {"a": 6.482, "b": 6.491, "c": 6.48, "beta": 90.31}, "sites": [["Ni", "2a", 0, 0, 0], ["Ru", "2d", 0.5, 0, 0.5], ["Te", "4e", 0.1285, 0.1243, 0.3775], ["Te", "4e", 0.3785, 0.6287, 0.3704]], "relaxed_in": "r²SCAN", "before_relaxation": {"source": "a calculated one from the Alexandria database", "space_group": "P2_1/c", "cell": {"a": 6.428, "b": 6.49, "c": 6.461, "beta": 90.19}, "sites": [["Ni", "2a", 0, 0, 0], ["Ru", "2d", 0.5, 0, 0.5], ["Te", "4e", 0.1302, 0.1327, 0.3718], ["Te", "4e", 0.3708, 0.6296, 0.3696]]}}, "values": {"formation_energy_eV_per_atom": -0.262, "energy_above_hull_meV_per_atom": 49, "cohesive_energy_eV_per_atom": 3.6, "band_gap_eV": 0.0, "states_at_fermi_level_per_eV_per_atom": 0.09, "unenhanced_sommerfeld_coefficient_mJ_per_K2_per_mol_of_atoms": 0.21, "density_g_per_cm3": 8.16, "volume_Å3_per_atom": 22.72, "magnetic_order": "antiferromagnetic", "kind_of_order_is_decided_in_this_method": true, "net_moment_μB_per_formula_unit": 0.0, "formation_energy_with_spin_orbit_eV_per_atom": -0.253, "band_gap_with_spin_orbit_eV": 0.0, "states_at_fermi_level_with_spin_orbit_per_eV_per_atom": 0.08, "dimensions_of_bonding": 3, "is_polar": false, "nearest_neighbours_Å": {"Ru–Te": 2.66, "Ni–Te": 2.7}, "neighbours": {"Ni": "6 Te (4 at 2.70 and 2 at 2.73 Å) [NiTe₆ octahedron, angles 84 to 96°]", "Ru": "6 Te (4 at 2.66 and 2 at 2.67 Å) [RuTe₆ octahedron, angles 85 to 95°]", "Te1": "1 Ru at 2.66 Å, 2 Ni at 2.70 Å and 1 Te at 2.82 Å", "Te2": "2 Ru at 2.66 and 2.67 Å, 1 Ni at 2.73 Å and 1 Te at 2.84 Å"}, "lowest_mixture_of_other_formulas": [{"formula": "NiTe2", "space_group": "P-3m1", "share_of_atoms": 0.5, "formation_energy_eV_per_atom": -0.225, "structure_is_from": "the Materials Project"}, {"formula": "RuTe2", "space_group": "Pnnm", "share_of_atoms": 0.5, "formation_energy_eV_per_atom": -0.398, "structure_is_from": "the Materials Project"}], "energy_above_that_mixture_meV_per_atom": 49}, "notes_on_the_results": {"notes": ["Through its 6 Te, Ni shares corners with 4 Ni (Ni–Te–Ni 116°) and 8 Ru. Through its 6 Te, Ru shares corners with 8 Ni and 4 Ru (Ru–Te–Ru 119°).", "The formation energy is relative to ferromagnetic fcc Ni, hcp Ru and trigonal Te.", "It has no gap, as the valence and conduction bands overlap, by at least 0.25 eV.", "With spin–orbit coupling it has no gap, as the valence and conduction bands overlap by at least 0.25 eV. Without it there is none, as they overlap by at least 0.25 eV. The two overlaps come from different k-points, so a change in them needn't all be the coupling's."]}, "run_times": {"relaxation_and_ground_state": ["The learned potential PET-OMat, first guess at the structure, which DFT may not use (12 atoms): 7 s on 4 vCPUs (Intel Xeon).", "r²SCAN single point, 2 runs (12 atoms): 22 s (36 k-points, spin-polarised) and 34 s (128 k-points, light settings) on 4 vCPUs.", "r²SCAN single point, 12 runs (spin-polarised): from 12 s (12 atoms, 128 k-points, light settings) to 50 s (12 atoms, 320 k-points) on 16 vCPUs, summing to 6.6 min.", "r²SCAN relaxation, 2 runs (12 atoms, 128 k-points, spin-polarised): 28 s (6 steps) and 38 s (5 steps) on 16 vCPUs (AMD EPYC).", "r²SCAN single point with band energies, 2 runs (12 atoms, 320 k-points, spin-polarised): 58 s (bands at 67 k-points) and 73 s (bands at 384 k-points) on 16 vCPUs (AMD EPYC).", "r²SCAN single point with density of states (12 atoms, 90 k-points, 720-point k-mesh for the density of states, spin-polarised): 27 s on 16 vCPUs (AMD EPYC).", "r²SCAN+SOC single point with density of states (12 atoms, 90 k-points, 720-point k-mesh for the density of states): 99 s on 16 vCPUs (AMD EPYC).", "r²SCAN+SOC single point with band energies (12 atoms, 90 k-points, bands at 19 k-points): 43 s on 16 vCPUs (AMD EPYC).", "Together these used 3.5 vCPU-hours."]}}